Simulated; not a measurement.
{"formula": "SrNi2As2", "space_group": "I4/mmm", "property": "electron–phonon coupling and superconductivity", "method": {"name": "An attempt at harmonic phonons and their coupling to the electrons by linear response in r²SCAN, without spin–orbit coupling", "program": "dft", "known_error": "In our tests, several metals that have been made had an imaginary phonon in PBEsol, and of the 48 that didn't, three had one in r²SCAN."}, "structure": {"cell": {"a": 4.082, "c": 10.959}, "sites": [["Sr", "2a", 0, 0, 0], ["Ni", "4d", 0, 0.5, 0.25], ["As", "4e", 0, 0, 0.3543]], "relaxed_in": "r²SCAN", "starting_structure": "a calculated one from the Materials Project"}, "values": {"electron_phonon_coupling_lambda": null, "superconducting_temperature_K": null}, "measured": ["The measured superconducting critical temperature is 0.62 K, from the heat capacity, on a single crystal (Bauer et al., arXiv:0808.1694, 2008).", "The measured Sommerfeld coefficient is 8.7 mJ/K² per mole of formula units, from 0.7 to 3 K, from the heat capacity, on a single crystal (Bauer et al., arXiv:0808.1694, 2008).", "A measured coefficient includes the enhancement of the electrons' mass by phonons and by spin fluctuations."], "ground_state": {"method": "r²SCAN", "program": "dft", "energy_above_hull_meV_per_atom": 0, "magnetic_order": "none"}, "notes_on_the_results": {"notes": ["No value is given. In r²SCAN it has an imaginary harmonic phonon, of 2.9i meV at q = (0.2, 0, 0.33) in the reciprocal axes of the cell that is given. The crystal may distort, or be held by its atoms' own motion, or the functional may be wrong. A mode this small can also come from too few k-points. In that phonon, Ni has 64% of the atoms' mean square displacement and As 36%. That displacement is 100% in the plane of a and b. Of the mean square motion between Ni and its nearest neighbours (As), 2% is along the bonds and the rest across them. There were 3 runs, in which the phonons' mesh, the k-points and the Fermi surface's mesh stood for supercells of the following widths. At 12, 35 and 93 Å, a calculated phonon was imaginary, at 2.4i meV. At 16, 32 and 95 Å, a calculated phonon was imaginary, at 2.3i meV. At 20, 41 and 123 Å, a calculated phonon was imaginary, at 2.9i meV. For the linear response, the crystal was first relaxed again in r²SCAN, where its volume is 0.2% smaller."]}, "run_times": {"this_property": ["r²SCAN single point, 2 runs (5 atoms): 5 s (128 k-points) and 9 s (972 k-points) on 4 vCPUs (AMD EPYC).", "r²SCAN relaxation (5 atoms, 400 k-points, 5 steps): 10 s on 4 vCPUs (AMD EPYC).", "r²SCAN DFPT electron–phonon coupling with its ground state, Boltzmann resistivity and Eliashberg equations, completed despite an imaginary phonon (5 atoms, 432 k-points, 16-point q-mesh, 8,192-point fine k- and q-mesh): 79 min on 16 vCPUs (Intel Xeon).", "r²SCAN DFPT electron–phonon coupling with its ground state, Boltzmann resistivity and Eliashberg equations, completed despite an imaginary phonon (5 atoms, 256 k-points, 32-point q-mesh, 6,912-point fine k- and q-mesh): 17 min on 60 vCPUs (Intel Xeon).", "r²SCAN DFPT electron–phonon coupling with its ground state, Boltzmann resistivity and Eliashberg equations, stopped early after an imaginary phonon (5 atoms, 600 k-points, 75-point q-mesh): 2.0 min on 60 vCPUs (Intel Xeon).", "Together these used 40 vCPU-hours."]}}